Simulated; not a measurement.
{"formula": "AgCu2F6", "space_group": "P2_1/c", "property": "orbital make-up of the electronic states", "method": {"name": "r²SCAN+U (U = 3 eV on Cu), with Löwdin's projections of the states", "program": "our DFT code", "known_error": "In our tests on eleven compounds of Cr to Ni, VASP's U, which acts on other orbitals than our DFT code's, gave the d states 1 to 9 points more of the valence edge, in one made the lowest empty state another band's, and moved the d states' centre up by up to 0.4 eV and the anion's p down by up to 0.6 in the five where those were compared, while another choice of orbitals often changes a share by 10 to 60% of itself."}, "notes": ["Our DFT code projects the states on free atoms' orbitals, made orthogonal by Löwdin's method, and our own script averages over energy, so counts and shares are approximate.", "A shell's centre is the mean energy of the middle 80% of its filled states, over all its element's atoms, and its marks are the means around their 10% and 90% points. Its count includes its share of the bonds, so a formally empty shell has one too.", "What a shell has below the lowest energy that is counted, as in the 2s bands of N, O and F, is left out, so its count can be short.", "Energies are from the valence-band top, and states are counted down to −12 eV. A shell may have gaps between its marks, so its centre is a mean and needn't be a level. Weight in a distant band can pull a mark far out, and the centre too.", "The U lowers the filled states of the shell that it acts on and raises the empty ones, so these figures depend on its size.", "The shares of the highest filled and the lowest empty state are means over any states that are degenerate with them. Those within 0.3 eV can differ, since a flatter band nearby can outweigh that state.", "The rest of the states lies in shells that aren't named, such as most elements' outer s, or in no orbital, as between the atoms. Most metals' empty p shells aren't projected on, so their neighbours' counts and shares take in part of that weight.", "The remaining notes are on the crystal's structure and ground state.", "r²SCAN+U can choose the wrong magnetic order, or give one to a crystal that really has none.", "Where Cu is beyond divalent, the gap and the moments can be false: r²SCAN with a U gave both to LaCuO₃, whose films are paramagnetic metals (Wang et al., arXiv:2504.07369, 2025).", "With a U, an order of the d orbitals can distort a crystal far more than it really does."], "caution": "The crystal's structure or ground state is in some doubt; see the notes after the results.", "values": {"filled_shells": {"Ag 4d": {"electrons_per_atom": 9.3, "centre_eV": -2.2, "lower_mark_eV": -4.9, "upper_mark_eV": -0.4}, "Cu 3d": {"electrons_per_atom": 9.1, "centre_eV": -3.01, "lower_mark_eV": -5.5, "upper_mark_eV": -1.2}, "F 2p": {"electrons_per_atom": 5.7, "centre_eV": -3.31, "lower_mark_eV": -5.5, "upper_mark_eV": -1.2}}, "shares_within_0.3_eV_of_the_valence_band_top_percent": {"Ag 4d": 45, "F 2p": 43, "Cu 3d": 9, "the rest": 3}, "shares_within_0.3_eV_of_the_conduction_band_bottom_percent": {"Ag 4d": 58, "F 2p": 37, "Cu 3d": 2, "the rest": 3}, "shares_of_the_highest_filled_state_percent": {"F 2p": 46, "Ag 4d": 37, "Cu 3d": 15, "the rest": 2}, "shares_of_the_lowest_empty_state_percent": {"Ag 4d": 60, "F 2p": 35, "Cu 3d": 2, "the rest": 4}}, "structure": {"cell": {"a": 4.741, "b": 4.666, "c": 10.756, "beta": 108.13}, "sites": [["Ag", "2a", 0, 0, 0], ["Cu", "4e", 0.3366, 0.0042, 0.3306], ["F", "4e", 0.0572, 0.2044, 0.834], ["F", "4e", 0.2857, 0.6726, 0.984], ["F", "4e", 0.4138, 0.1963, 0.1871]], "relaxed_in": "r²SCAN+U (U = 3 eV on Cu)", "starting_structure": "a calculated one from the Alexandria database"}, "ground_state": {"method": "r²SCAN+U", "program": "our DFT code", "energy_above_hull_meV_per_atom": 16, "magnetic_order": "antiferromagnetic"}, "notes_on_the_results": {"notes": ["The remaining notes are on the crystal's structure and ground state.", "The crystal's relaxation began in space group P4_2/mnm with 18 atoms in the primitive cell, and didn't keep that symmetry.", "In rougher runs, whose k-points may differ, another magnetic order lies only 2.0 meV per Ag or Cu atom above the one that is given, and has a gap in r²SCAN+U that is about 0.3 eV narrower.", "The electrons with a U may settle in several states, and this is the lowest that a search found in this cell.", "The crystal has moments on Ag, which has no U, and in our tests on such compounds the gap in r²SCAN+U was typically a third of HSE06's."]}, "run_times": {"this_property": ["Our DFT code, r²SCAN+U single point with density of states (36 atoms, 54 k-points, 432-point k-mesh for the density of states, spin-polarised): 2.2 min on 16 vCPUs (AMD EPYC)."]}}